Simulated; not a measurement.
{"formula": "Zr2Ni", "space_group": "C2/m", "property": "Bader charges", "method": {"name": "r²SCAN, with Bader's analysis of the density", "program": "our DFT code", "known_error": "In our tests on over 100 crystals, our DFT code's and VASP's mean charges of an element differed by 0.01 e in the median, and by about 0.3 e at most, in perchlorates, where our DFT code's match a calculation with all the electrons."}, "notes": ["Sites are numbered by element in the order of the structure's list, and are given only where an element's atoms differ by 0.05 e or more.", "A Bader charge is not an oxidation state: in a salt it's usually smaller, and in an alloy it also counts how the atoms share the space.", "Our own script averages the atoms' charges, and gives any maximum of the density on a bond between two like atoms of a non-metal or metalloid to those atoms.", "Electrons between the atoms, as in an electride, count as an atom's unless the density has a maximum there."], "caution": "The crystal's structure or ground state is in some doubt; see the notes after the results.", "values": {"mean_charges_e": {"Zr": 0.81, "Ni": -1.63}, "charges_of_unlike_sites_e": {"Zr1": 1.14, "Zr2": 0.49}, "mean_basin_volumes_Å3": {"Zr": 18.5, "Ni": 19.4}}, "structure": {"cell": {"a": 10.496, "b": 3.256, "c": 7.935, "beta": 123.75}, "sites": [["Zr", "4i", 0.0759, 0, 0.3565], ["Zr", "4i", 0.3379, 0, 0.9313], ["Ni", "4i", 0.3643, 0, 0.345]], "relaxed_in": "r²SCAN", "starting_structure": "a calculated one from the Alexandria database"}, "ground_state": {"method": "r²SCAN", "program": "our DFT code", "energy_above_hull_meV_per_atom": 16, "magnetic_order": "none"}, "notes_on_the_results": {"notes": ["The remaining notes are on the crystal's structure and ground state.", "Another structure of this formula, a measured one (COD 1539772) in space group I4/mcm, lies 16 meV per atom below the crystal."]}, "run_times": {"this_property": ["Our DFT code, r²SCAN single point with Bader charges (6 atoms, 882 k-points): 43 s on 4 vCPUs (Intel Xeon)."]}}